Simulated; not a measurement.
{"formula": "Ca2Pd3Ga4Ge", "space_group": "P-4m2", "property": "optical response and colour of a metal", "method": {"name": "r²SCAN", "program": "dft", "known_error": "In our tests on 21 metals, its reflectance near 633 nm missed the measured one by 4 percentage points in the median, but by 19 to 28 in copper, TiN and AuAl₂, and in an earlier test by 38 in VN."}, "notes": ["The spectrum is that of independent particles, without local fields or spin–orbit coupling. The free electrons' damping isn't calculated, but taken as 0.1 eV. The transitions between bands are smeared by 0.1 eV, and their lifetimes, which would smooth peaks and dips, are left out.", "A reflectance is a flat surface's at normal incidence, and the colour is that of its mirror reflection in daylight. They and ε are means over polarisations. The film is free-standing and has that mean ε, and the sunlight is AM1.5G. The sphere is far smaller than the wavelength, and a value for a range is a mean over photon energy.", "The lowest plasmon is taken as the first energy at which ε₁ rises through zero with an ε₂ under 2, or under 5 if that zero is sharp. The strongest peak of energy loss can lie far higher. Over 8 eV ε₁ often grazes zero, so the plasmon can be many eV wide, and another zero could have counted. Its energy hasn't been tested against measurement."], "structure": {"cell": {"a": 4.18, "c": 10.849}, "sites": [["Ca", "2g", 0, 0.5, 0.2508], ["Pd", "1a", 0, 0, 0], ["Pd", "2g", 0, 0.5, 0.6318], ["Ga", "1c", 0.5, 0.5, 0.5], ["Ga", "1d", 0, 0, 0.5], ["Ga", "2g", 0, 0.5, 0.8605], ["Ge", "1b", 0.5, 0.5, 0]], "relaxed_in": "r²SCAN", "starting_structure": "a calculated one from the Alexandria database"}, "values": {"unscreened_plasma_energy_of_free_electrons_eV": 4.99, "least_unscreened_plasma_energy_over_polarisations_eV": 2.9, "polarisation_of_plasmon_and_onset": "across c", "lowest_plasmon_eV": 13.06, "interband_onset_eV": null, "reflectance_percent": {"450 nm": 54, "550 nm": 63, "633 nm": 64, "650 nm": 65}, "permittivity_at_633_nm": {"ε1": -9.3, "ε2": 14}, "interband_ε2": {"0.5 eV": 86, "0.75 eV": 59, "1 eV": 45, "1.25 eV": 23, "1.5 eV": 17, "2 eV": 14, "3 eV": 7.4, "5 eV": 5.7}, "plasmonic_quality_−ε1/ε2_at_633_nm": 0.65, "colour_CIELAB": {"L*": 83, "a*": -1, "b*": 7, "C*": 7}, "sunlight_absorbed_by_an_opaque_piece_percent": 31, "daylight_through_a_10_nm_film_percent": 31, "width_of_hyperbolic_range_eV": 0.0, "absorption_of_a_small_sphere_in_water_um2_per_um3": {"400 to 700 nm": 24, "700 to 1350 nm": 4.4}, "mean_interband_ε2_from_800_to_2500_nm": 43}, "ground_state": {"method": "r²SCAN", "program": "dft", "energy_above_hull_meV_per_atom": 53, "magnetic_order": "none"}, "notes_on_the_results": {"notes": ["The free electrons' plasma energy is 4.99 eV (5.8 across c and 2.9 along c). The plasmon is given for light polarised across c, where the crystal conducts best. With the transitions between bands, the lowest plasmon lies at 13.06 eV, where that polarisation's ε₁ rises through zero and ε₂, with the free electrons' part, is 0.81.", "For light polarised across c, the ε₂ of the transitions between bands is already over 1 at 0.3 eV, the lowest energy that is looked at, so no onset is given. A clear window, in which it stays under 1 just above the plasmon, is looked for only where the plasmon lies under 5 eV.", "At 633 nm, depending on the polarisation, it reflects 62% across c and 69% along c, a contrast of 7 points.", "The absorption of a small sphere of it in water has no strong, clear peak between 0.5 and 5 eV, but rises to 82 μm² per μm³ by 5 eV. The sphere's plasmon needs ε₁ near −3.5 and a small ε₂.", "From 3.14 eV to 3.68 eV, ε₁ is negative for one polarisation and positive for another, and that is the widest of several such stretches. But to count as hyperbolic it has to be larger in size than ε₂ in both, and no such range is 0.05 eV wide. Within that stretch it comes nearest at 3.40 eV, where ε is −2.3 + 7.9i across c and 1.7 + 8.5i along c."]}, "run_times": {"this_property": ["r²SCAN single point with independent-particle optics (10 atoms, 324 k-points, 162-point k-mesh for the optics, 155 bands, k·p interpolation between the k-points): 1.9 min on 4 vCPUs (AMD EPYC)."]}}